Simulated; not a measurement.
{"formula": "I", "space_group": "Cmce", "property": "formation and cohesive energy", "units": {"cohesive energy": "eV per atom"}, "notes": ["The measured volume is a single paper's, mostly at room temperature, and other papers' can differ from it by 1 or 2%.", "These energies are for 0 K, without zero-point motion, and without spin–orbit coupling unless their method names it.", "The starting structure is a measured one from the Crystallography Open Database, with 4 atoms in the primitive cell.", "A method without structure_from relaxed the crystal itself. Its time sums all of its runs on this crystal, with any search of magnetic orders. A method with structure_from starts from that ground state, whose runs its time leaves out, and so does one with relaxed_again_from, which then relaxes the crystal by its own method. Runs on elements and free atoms, which many crystals share, are mostly left out too. Machines differ, so like runs' times can differ severalfold. K-points are counted before symmetry."], "calculated": {"meta-GGAs": [{"method": "r²SCAN", "program": "our DFT code", "values": {"cohesive energy": 1.26}, "volume_above_measured_percent": 4.0, "vCPU_hours": 0.19, "longest_run": "Our DFT code, r²SCAN relaxation (4 atoms, 216 k-points, 8 steps): 1.8 min on 4 vCPUs (Intel Xeon)"}, {"method": "r²SCAN", "program": "VASP 6.6.1", "values": {"cohesive energy": 1.25}, "volume_above_measured_percent": 3.9}, {"method": "r²SCAN+rVV10", "program": "our DFT code", "values": {"cohesive energy": 1.45}, "volume_above_measured_percent": -4.4, "vCPU_hours": 0.22, "longest_run": "Our DFT code, r²SCAN+rVV10 relaxation (4 atoms, 252 k-points, 8 steps): 57 s on 4 vCPUs (Intel Xeon)"}]}}